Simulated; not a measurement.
{"formula": "CeCuOTe", "space_group": "P2_1/m", "property": "refractive index and optical absorption", "method": {"name": "r²SCAN by independent particles, moved to HSE06's gap, without excitons, local fields, phonons or spin–orbit coupling", "program": "dft", "known_error": "We have no test on magnets, and in our tests on 54 other crystals with direct gaps over 1.2 eV, it missed the refractive index measured below the gap by 3% on average."}, "notes": ["Spin–orbit coupling, which is left out, splits a partly filled f shell, and may change the gap and this spectrum markedly.", "The onsets share the error of HSE06's gap. We have no test on such magnets, and in our tests on 44 magnetic insulators of 3d metals HSE06 missed the measured gap by 0.7 eV on average.", "The remaining notes are on the crystal's structure and ground state.", "r²SCAN leaves the 4f electron of trivalent Ce at the Fermi level, which can make an insulator a metal. A partly filled 4f shell has several states in r²SCAN, and a calculation can end in one that is up to 0.1 eV per atom above the lowest.", "Beside the open 4f shell of trivalent Ce, Eu or Yb, the gap in r²SCAN usually opens at the 4f levels, and was 4 to 8 times too narrow in our tests on five oxides.", "r²SCAN can choose the wrong magnetic order, or give one to a crystal that really has none."], "caution": "Some of these results are doubtful; see the notes after them.", "values": {"refractive_index_at_long_wavelengths": 2.65, "electronic_permittivity": 7.01, "refractive_index_at_589_nm": 2.87, "refractive_index_at_589_nm_by_polarisation": {"at 25° from c": 2.82, "along b": 2.86, "at 23° from a": 2.95}, "birefringence_at_long_wavelengths": 0.083, "birefringence_at_589_nm": 0.129, "abbe_number": null, "onset_of_direct_absorption_at_1_per_μm_eV": 2.31, "onset_above_band_gap_eV": 0.21, "onset_of_direct_absorption_at_10_per_μm_eV": 3.24, "direct_absorption_at_589_nm_per_μm": 0, "efficiency_of_an_ideal_solar_cell_0.5_μm_thick_by_direct_absorption_percent": 15.7}, "structure": {"cell": {"a": 4.149, "b": 4.136, "c": 9.338, "beta": 91.48}, "sites": [["Ce", "2e", 0.2372, 0.25, 0.3752], ["Cu", "2e", 0.7878, 0.25, 0.0011], ["O", "2e", 0.7503, 0.25, 0.4983], ["Te", "2e", 0.2685, 0.25, 0.8245]], "relaxed_in": "r²SCAN", "starting_structure": "a calculated one from the Materials Project"}, "ground_state": {"method": "r²SCAN", "program": "dft", "energy_above_hull_meV_per_atom": 14, "magnetic_order": "ferromagnetic", "kind_of_order_is_decided_in_this_method": false}, "notes_on_the_results": {"notes": ["Every transition is moved up by 1.69 eV, which makes the least direct gap 2.11 eV, as in HSE06. That is also its band gap, to within 0.02 eV.", "The transition across r²SCAN's least direct gap, at Γ, is forbidden or nearly so: its Kane energy 2|p|²/m is under 0.01 eV. The first transition at that point whose mean Kane energy is 1 eV or more lies 1.50 eV higher.", "Some polarisation reaches 1 per μm at 2.25 eV, and at 2.47 eV all of them do, a spread of 0.22 eV. The first polarisation lies at 15° from a and the last along b, 90° apart.", "Up to 9 eV, the mean ε₂, smoothed, has peaks of 9.1 at 4.9 eV, 9.4 at 5.9 eV, 9.0 at 7.3 eV and 8.7 at 8.3 eV.", "The mean index rises by 0.2869 from 656 to 486 nm, for an Abbe number of 6.5, which doesn't count, since the crystal absorbs at or near those wavelengths.", "Sunlight (AM1.5G) offers 12.4 mA/cm² above the band gap of 2.10 eV, of which a film 500 nm thick on a mirror, with no reflection at its front, absorbs 9.5. With only the radiative loss of a perfect absorber with that gap, a film's efficiency would be 15.7%. That is as uncertain as the absorption near the edge.", "The shift exceeds the gap that it corrects, so the strength of the absorption near the edge is uncertain. Where that absorption is strong, the index is uncertain too, even at long wavelengths. In a magnet one shift for all transitions is crude, and those within an ion's own shell, which colour many such crystals, are missing. If p, d or f levels of Te form a band edge, spin–orbit coupling mixes them, which can brighten a weak or forbidden transition, though not one that parity forbids, and can shrink the spread between polarisations. r²SCAN misplaces the f levels of Ce, so the transitions from or to them are unreliable.", "The remaining notes are on the crystal's structure and ground state.", "The crystal's relaxation began in space group P4/nmm with 8 atoms in the primitive cell, and didn't keep that symmetry.", "The magnetic order is undecided, since an order that lay near or below parallel spins in rougher runs has no final run on this structure."]}, "run_times": {"this_property": ["HSE06 single point with band energies, with its SCF unconverged, 2 runs (8 atoms, 50 k-points, bands at 7 k-points, spin-polarised): 50 to 75 s each on 16 vCPUs (AMD EPYC).", "PBEsol+U single point, 3 runs (8 atoms, 18 k-points, spin-polarised): 10 s to 1.7 min each on 4 vCPUs (AMD EPYC), summing to 2.2 min.", "PBEsol+U search for the lowest filling of the orbitals (8 atoms, 18 k-points, spin-polarised, light settings): 2.9 min on 4 vCPUs (AMD EPYC).", "HSE06 single point with band energies (8 atoms, 50 k-points, bands at 7 k-points, spin-polarised): 4.5 min on 16 vCPUs (AMD EPYC).", "r²SCAN single point with independent-particle optics, 2 runs (8 atoms, 252 k-points, spin-polarised): 2.7 min (1 k-point for the optics, 35 empty bands) and 6.5 min (56 empty bands) on 16 vCPUs (AMD EPYC).", "Together these used 4.5 vCPU-hours."]}}